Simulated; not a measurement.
{"formula": "GaN", "space_group": "P6_3mc", "property": "lattice thermal conductivity", "of": {"temperature_K": 600}, "method": {"name": "the phonons' Boltzmann equation with three-phonon, four-phonon and isotope scattering, and wave-like tunnelling between branches, on forces from r²SCAN", "program": "The DFT code, phono3py 4.13 and FourPhonon 1.3, with our own scripts for the force constants", "known_error": "In our test of r²SCAN near 300 K on 44 crystals that are bonded in three dimensions, it lay typically 13% above single crystals' measured values and 50% above polycrystals', and one in ten was off by a factor of 2."}, "notes": ["The conductivity is a mean over directions, for the perfect lattice as it is at 0 K, whether or not that survives to this temperature.", "The force constants were fitted to the forces in 108 randomly displaced supercells, with Born charges found by perturbation theory with r²SCAN.", "The strongest bonds set the cubic forces' share, which says little of a loosely held atom.", "The carriers' medians are weighted by the heat that each mode carries, and that of the free path needn't be the product of the other two. These medians follow whichever modes still carry the heat, so more scattering can raise them.", "Branches are counted from the lowest at each wavevector.", "The phonons' mesh has 3,971 wavevectors, and a listed mode's share of the heat is that of all its equivalent wavevectors together. The modes nearest Γ also stand for the longer waves that the mesh misses, so their shares, and those of the lowest frequencies, depend on the mesh. The four-phonon rates are sampled at random, so the lifetime and share of a mode that is scattered mostly that way can be far off.", "The grains' walls are taken to scatter every phonon.", "Wavevectors q are in the reciprocal axes of the conventional cell.", "The remaining notes are on the crystal's structure and ground state.", "The gap in r²SCAN is typically 20 to 30% too narrow, by our tests."], "values": {"conductivity_W_per_m_K": 100, "conductivity_by_axis_W_per_m_K": {"a": 100, "b": 100, "c": 100}, "isotopically_pure_conductivity_W_per_m_K": 120, "conductivity_in_100_nm_grains_W_per_m_K": 42, "lattice_thermal_diffusivity_mm2_per_s": 31, "isochoric_heat_capacity_MJ_per_m3_K": 3.29, "heat_carriers": {"median_free_path_nm": 140, "median_speed_km_per_s": 4.0, "median_lifetime_ps": 27, "percent_of_heat_capacity_that_carries_half_the_heat": 2.4}, "frequency_below_which_heat_is_carried_cm-1": {"50%": 141, "90%": 226}, "percent_of_heat_by_frequency_cm-1": {"0 to 50": 15, "50 to 100": 23, "100 to 150": 14, "150 to 200": 23, "200 to 250": 19, "250 to 300": 3, "over 300": 2}, "percent_of_heat_by_branch": {"1": 21, "2": 22, "3": 25, "4": 15, "5": 15, "6": 1, "7 to 12": 1}, "modes_that_carry_the_most_heat": [{"branch": 3, "at": "q = (1/19, 0, 0)", "equivalent_wavevectors": 6, "frequency_cm-1": 49, "speed_km_per_s": 7.6, "lifetime_ps": 330, "percent_of_heat": 4.6}, {"branch": 3, "at": "q = (1/19, 0, 1/11)", "equivalent_wavevectors": 12, "frequency_cm-1": 63, "speed_km_per_s": 7.2, "lifetime_ps": 180, "percent_of_heat": 3.9}, {"branch": 2, "at": "q = (1/19, 0, 0)", "equivalent_wavevectors": 6, "frequency_cm-1": 28, "speed_km_per_s": 4.2, "lifetime_ps": 540, "percent_of_heat": 2.4}, {"branch": 1, "at": "q = (1/19, 0, 1/11)", "equivalent_wavevectors": 12, "frequency_cm-1": 36, "speed_km_per_s": 4.1, "lifetime_ps": 310, "percent_of_heat": 2.2}, {"branch": 2, "at": "q = (1/19, 0, 1/11)", "equivalent_wavevectors": 12, "frequency_cm-1": 40, "speed_km_per_s": 4.8, "lifetime_ps": 170, "percent_of_heat": 1.7}, {"branch": 1, "at": "q = (1/19, 1/19, 1/11)", "equivalent_wavevectors": 12, "frequency_cm-1": 51, "speed_km_per_s": 4.3, "lifetime_ps": 200, "percent_of_heat": 1.3}, {"branch": 3, "at": "q = (1/19, 1/19, 1/11)", "equivalent_wavevectors": 12, "frequency_cm-1": 92, "speed_km_per_s": 7.2, "lifetime_ps": 60, "percent_of_heat": 1.1}, {"branch": 3, "at": "q = (1/19, 1/19, 0)", "equivalent_wavevectors": 6, "frequency_cm-1": 83, "speed_km_per_s": 7.2, "lifetime_ps": 100, "percent_of_heat": 1.0}], "heat_capacity_weighted_anharmonic_linewidth_percent_of_frequency": 0.44, "cubic_forces_at_classical_thermal_displacements_percent_of_harmonic": 20, "four_phonon_percent_of_heat_carrying_phonons_scattering": 17, "tunnelling_percent_of_conductivity": 0}, "structure": {"cell": {"a": 3.183, "c": 5.183}, "sites": [["Ga", "2b", "1/3", "2/3", 0], ["N", "2b", "1/3", "2/3", 0.3769]], "relaxed_in": "r²SCAN", "starting_structure": "a calculated one from the Materials Project"}, "measured": ["The measured thermal conductivity of the lattice is 200 W/(m K), along c, at 300 K, by time-domain thermoreflectance, on a single crystal (Zheng et al., Physical Review Materials, 2019).", "The measured thermal conductivity of the lattice is 209 W/(m K), in the basal plane, at 300 K, by time-domain thermoreflectance, on a single crystal (Zheng et al., Physical Review Materials, 2019).", "Defects scatter too, so a real sample's value tends to lie below a perfect crystal's."], "ground_state": {"method": "r²SCAN", "program": "dft", "energy_above_hull_meV_per_atom": 0, "magnetic_order": "none"}, "notes_on_the_results": {"notes": ["The conductivity would be 25% higher without four-phonon scattering, and 3% lower in the relaxation-time approximation.", "Our own correction for the longest sound waves, which phono3py's mesh samples poorly, gives 8% of the conductivity.", "A separate calculation of its harmonic spectrum, by frozen waves, found no imaginary mode at its own wavevectors."]}, "run_times": {"this_property": ["Drawing of randomly displaced supercells: 1 s on 4 vCPUs (Intel Xeon).", "r²SCAN single point, 112 runs: from 3 s (16 atoms, 2×2×2 k-mesh) to 35 s (32 atoms, 24 k-points) on 4 vCPUs, summing to 18 min.", "r²SCAN DFPT permittivity and Born charges with their ground state (4 atoms, 486 k-points, 600-point k-mesh for the field's response in a reduced basis): 54 s on 4 vCPUs (Intel Xeon).", "phono3py and FourPhonon, phonon Boltzmann transport with three-phonon scattering and randomly sampled four-phonon processes, after a fit of force constants to given forces (4 atoms, 3,971 three-phonon q-points): 4.3 min on 16 vCPUs (AMD EPYC).", "Together these used 2.4 vCPU-hours."]}}